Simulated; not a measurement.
{"formula": "Li2Cu2UTe4", "space_group": "C2/m", "property": "Bader charges", "method": {"name": "r²SCAN+rVV10, with Bader's analysis of the density", "program": "our DFT code", "known_error": "In our tests on over 100 crystals, our DFT code's and VASP's mean charges of an element differed by 0.01 e in the median, and by about 0.3 e at most, in perchlorates, where our DFT code's match a calculation with all the electrons."}, "notes": ["Sites are numbered by element in the order of the structure's list, and are given only where an element's atoms differ by 0.05 e or more.", "A Bader charge is not an oxidation state: in a salt it's usually smaller, and in an alloy it also counts how the atoms share the space.", "Our own script averages the atoms' charges, and gives any maximum of the density on a bond between two like atoms of a non-metal or metalloid to those atoms.", "Electrons between the atoms, as in an electride, count as an atom's unless the density has a maximum there.", "The values leave out spin–orbit coupling.", "The remaining notes are on the crystal's structure and ground state.", "A partly filled 5f shell has several states in r²SCAN, and a calculation can end in one that is up to 0.1 eV per atom above the lowest, with another gap and another ranking of the magnetic orders. In our tests, r²SCAN's volumes for metals with moments on uranium ran from 4% too small to 7% too large.", "DFT can miss strong correlation in the 5f bands of uranium, so the real states at the Fermi level may be quite different.", "r²SCAN+rVV10 can give a metal moments that are too large, or that the real one lacks, and can choose the wrong order."], "caution": "The crystal's structure or ground state is in some doubt; see the notes after the results.", "structure": {"cell": {"a": 15.408, "b": 4.15, "c": 8.253, "beta": 120.25}, "sites": [["Li", "4i", 0.1225, 0, 0.6846], ["Cu", "4i", 0.3138, 0, 0.009], ["U", "2a", 0, 0, 0], ["Te", "4i", 0.2285, 0, 0.2217], ["Te", "4i", 0.4958, 0, 0.7261]], "relaxed_in": "r²SCAN+rVV10", "starting_structure": "a calculated one from the Alexandria database"}, "values": {"mean_charges_e": {"Li": 0.9, "Cu": 0.08, "U": 1.69, "Te": -0.91}, "charges_of_unlike_sites_e": {"Te1": -0.8, "Te2": -1.02}, "mean_basin_volumes_Å3": {"Li": 4.3, "Cu": 15.3, "U": 22.0, "Te": 41.7}}, "ground_state": {"method": "r²SCAN+rVV10", "program": "our DFT code", "energy_above_hull_meV_per_atom": 48, "magnetic_order": "antiferromagnetic", "kind_of_order_is_decided_in_this_method": false}, "notes_on_the_results": {"notes": ["The remaining notes are on the crystal's structure and ground state.", "The ground state's moments on uranium are the spins alone, without the orbital moments that spin–orbit coupling brings. The real moments on uranium, and their order, may be quite different, and in many such metals they vanish.", "The magnetic order is undecided, since the lowest states are too close to rank with confidence."]}, "run_times": {"this_property": ["Our DFT code, r²SCAN+rVV10 single point with Bader charges (36 atoms, 144 k-points, spin-polarised): 23 min on 16 vCPUs (Intel Xeon)."]}}